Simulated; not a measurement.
{"formula": "CsCl", "space_group": "Pm-3m", "property": "relaxed structure and ground state", "method": {"name": "rev-vdW-DF2", "program": "VASP 6.6.1", "in_general": "The crystal is relaxed with density functional theory in VASP, a plane-wave PAW code, using rev-vdW-DF2, a nonlocal van der Waals functional, with spin. DFT starts from a learned potential's guess (PET-MAD or PET-OMat) where that lies near the starting structure, and from the starting structure too where the guess goes far. A few collinear magnetic orders are tried wherever a moment survives, and the relaxation keeps the starting symmetry unless such an order lowers it. All this is at 0 K, for perfectly ordered crystals, without zero-point energy, spin–orbit coupling or a Hubbard U. VASP gives the energies, forces and stresses, and our own optimiser moves the atoms and the cell, with the stress corrected for the finite cutoff."}, "structure": {"cell": {"a": 4.097}, "sites": [["Cs", "1a", 0, 0, 0], ["Cl", "1b", 0.5, 0.5, 0.5]], "relaxed_in": "rev-vdW-DF2", "starting_structure": "a measured one from the Crystallography Open Database", "before_relaxation": {"space_group": "Pm-3m", "cell": {"a": 4.115}, "sites": [["Cs", "1a", 0, 0, 0], ["Cl", "1b", 0.5, 0.5, 0.5]]}}, "values": {"volume_Å3_per_atom": 34.39, "density_g_per_cm3": 4.06, "formation_energy_eV_per_atom": -2.155, "band_gap_eV": 5.23, "least_direct_gap_eV": 5.23, "magnetic_order": "none"}, "measured": ["Measured at an unlisted temperature: a = 4.123 Å (Wyckoff, Crystal Structures, volume 1, 1963; COD 9008789). The relaxed volume is 1.9% smaller.", "The calculation began from the structure of COD 9009743 (the Crystallography Open Database).", "That cell is probably in kX units, and so 0.2% too short, which makes its volume 0.6% too small."], "notes_on_the_results": {"notes": ["Relaxed CsCl: space group Pm-3m, 2 atoms in the primitive cell, 34.39 Å³ per atom, 4.06 g/cm³", "Neighbours: Cs has 8 Cl at 3.55 Å [CsCl₈ cube]. Cl has 8 Cs at 3.55 Å.", "Formation energy: −2.155 eV per atom, from bcc Cs (space group Im-3m) and Cl₂ molecules.", "Magnetism: no moments survive from a start with parallel spins.", "Band gap (rev-vdW-DF2): 5.23 eV, direct, at Γ."]}, "run_times": {"this_calculation": ["VASP, rev-vdW-DF2 single point, 2 runs (2 atoms): 9 s (54 k-points, spin-polarised, light settings) and 15 s (250 k-points) on 16 vCPUs (AMD EPYC).", "The learned potential PET-OMat, finite-difference Hessian to precondition DFT's relaxation (2 atoms): 11 s on 4 vCPUs (AMD EPYC).", "VASP, rev-vdW-DF2 relaxation (2 atoms, 54 k-points, 4 steps): 24 s on 16 vCPUs (Intel Xeon).", "VASP, rev-vdW-DF2 single point with band energies (2 atoms, 128 k-points, bands at 50 k-points): 15 s on 16 vCPUs (AMD EPYC).", "Together these used 18 vCPU-minutes."]}}